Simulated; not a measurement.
{"formula": "YCoRu2Ga4", "space_group": "R-3m", "property": "magnetic moments under pressure", "method": {"name": "r²SCAN, from cells of slightly less and more volume with the shape and atoms relaxed, at 0 K", "program": "dft", "known_error": "In our tests of r²SCAN on three strongly magnetic metals, the net moment's fall with pressure was within 12% of the measured one in two of them, but three times too small in YFe₂, and in 29 crystals whose d ln m/d ln V was 1 or more, another meta-GGA found no magnetic order in half, and typically differed by a factor of two in the rest."}, "notes": ["The remaining notes are on the crystal's structure and ground state.", "r²SCAN puts the magnetic metals Cr, Fe and Co too low in energy beside many of their compounds, so one that has been made can seem unstable, most of all where that element is among its competing phases."], "caution": "Some of these results are doubtful; see the notes after them.", "values": {"log_moment_slope_with_log_volume": null, "hydrostatic_bulk_modulus_GPa": 117}, "structure": {"cell": {"a": 4.166, "c": 25.15}, "sites": [["Y", "3a", 0, 0, 0], ["Co", "3b", 0, 0, 0.5], ["Ru", "6c", 0, 0, 0.2363], ["Ga", "6c", 0, 0, 0.1338], ["Ga", "6c", 0, 0, 0.4033]], "relaxed_in": "r²SCAN", "starting_structure": "a calculated one from the Alexandria database"}, "ground_state": {"method": "r²SCAN", "program": "dft", "energy_above_hull_meV_per_atom": 110, "magnetic_order": "antiferromagnetic"}, "notes_on_the_results": {"notes": ["With 2% less and more volume (steps of 0.02 in ln V), and the shape and atoms relaxed, in the same magnetic order, the pressure changes by +2.42 and −2.27 GPa, which is a bulk modulus of 117 GPa. Each 1% of volume changes a by 0.19% and c by 0.62%.", "The integral of the spin density's size, which is 0.13 μB per atom, changes by −36.99% when squeezed and by +21.36% when stretched. Those make no single slope, as where the spin state changes. The squeezed side alone gives a d ln m/d ln V of 18.49 and the stretched side 10.68, and neither counts as a result.", "The remaining notes are on the crystal's structure and ground state.", "Only some starts reach its moments, and DFT often gives such a metal moments that the real one lacks, so this one's may not be real."]}, "run_times": {"this_property": ["r²SCAN relaxation in a fixed cell, 8 runs (16 atoms, 320 k-points, spin-polarised): from 38 s (3 steps) to 2.1 min (4 steps) on 16 vCPUs, summing to 9.5 min."]}}